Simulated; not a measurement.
{"formula": "PtGeS3", "space_group": "C2/m", "property": "band gap's change with temperature", "method": {"name": "the non-adiabatic theory of Allen, Heine and Cardona, with r²SCAN's electrons and harmonic phonons from displaced atoms in a supercell", "program": "VASP 6.6.1, with our DFT code for the Born charges and the electronic permittivity; UPET 0.3.1 for the learned potentials; phonopy 4.13.0 to test the phonons; and our own scripts for the force constants, the longest polar waves and Fröhlich's estimate", "known_error": "In our tests on tetrahedral group IV, III–V and II–VI semiconductors, 12 slopes near 300 K were typically 12% off measurement, mostly too gentle, and 15 zero-point shifts 40% off (most against the values in Miglio et al., arXiv:2011.12765), mostly too large in size, but other crystals may err far more: in LiH the method missed nearly all of the gap's measured fall from 0 to 300 K."}, "notes": ["Any expansion would have been doubtful here, as the learned potential that gives it has no dispersion, which layers, chains and molecules need.", "The phonons were calculated in one supercell, of 120 atoms and with one wave vector for its electrons, and interpolated to a mesh of 22×22×8, with a correction for longer polar waves.", "With Pt, spin–orbit coupling can change an edge and its shift.", "Each shift, and each change of the cell, is from the static crystal, whose atoms are at rest. A band edge's shift is positive upward in energy. The edges' wave vectors are the ground state's, and a real or warm crystal may order its valleys otherwise. Excitons, spin–orbit coupling and the phonons' anharmonicity are left out.", "The vibrations are calculated without rVV10, in the cell that was relaxed with it.", "Fröhlich's binding, αħω, is what the field of the polar phonons alone would give a carrier at its band edge, and is only for comparison. Its mass is the square of the mean of √m over directions and over the edge's bands, a polar phonon's energy from the edge.", "A band edge's k is in the reciprocal vectors of the cell that is given.", "The remaining notes are on the crystal's structure and ground state.", "The gap in r²SCAN+rVV10 is typically 20 to 30% too narrow, by our tests."], "caution": "Some of these results are doubtful; see the notes after them.", "values": {"slope_at_300_K_meV_per_K": null, "zero_point_shift_meV": null, "shift_at_300_K_meV": null}, "structure": {"cell": {"a": 14.324, "b": 3.479, "c": 9.167, "beta": 109.06}, "sites": [["Pt", "4i", 0.1182, 0, 0.4786], ["Ge", "4i", 0.4184, 0, 0.1928], ["S", "4i", 0.1265, 0, 0.9674], ["S", "4i", 0.3242, 0, 0.3469], ["S", "4i", 0.4164, 0, 0.6994]], "relaxed_in": "r²SCAN+rVV10", "starting_structure": "a calculated one from the Alexandria database"}, "ground_state": {"method": "r²SCAN+rVV10", "program": "our DFT code", "energy_above_hull_meV_per_atom": 52, "band_gap_eV": 1.34, "band_gap_with_spin_orbit_eV": 1.28, "magnetic_order": "none"}, "notes_on_the_results": {"notes": ["No value is given.", "In r²SCAN a phonon branch is imaginary or nearly so between the wave vectors that were calculated.", "Either the crystal is close to a distortion or the interpolation fails, and harmonic averages can't be trusted.", "The run's numbers follow all the same, and may be far off.", "At a fixed lattice, zero-point motion moves the valence edge (at the zone-boundary point k = (0, 0, 0.5)) by +22 meV and the conduction edge (at the zone-boundary point k = (0, 0, 0.5)) by −40, and so the gap by −62.", "At 300 K these are +31, −73 and −103 meV.", "For comparison, the long-range field of polar phonons alone would bind a hole by 13 meV (α = 0.36, with ⟨√m⟩² = 1.2 electron masses), and an electron by 7 meV (α = 0.2, with ⟨√m⟩² = 0.38 electron masses).", "That is Fröhlich's αħω, with ε∞ = 6.9, ε₀ = 7.9 and a mean polar phonon of 37 meV.", "The phonons' mean energy is 30 meV.", "The atoms' root mean square displacements along one axis at 0 and 300 K are, in pm: S 5.1 and 11.8; Ge 4.2 and 11.4; Pt 3.3 and 10.5.", "The thermal expansion is left out, since in the learned potential PET-OMAD, which relaxes the structure in place of DFT, some modes change so steeply with strain that the approximation fails by 300 K, as it does near a soft mode or in a very anharmonic crystal.", "Taken at face value it gives a mean linear coefficient of −10.6 × 10⁻⁶/K.", "Without the expansion there are no totals.", "At a fixed lattice, the gap changes by −0.230 meV/K near 300 K.", "None of these shifts is settled.", "Halving that mesh moves the shifts at 0 and 300 K by 3 and 1 meV, and the slope by 0.01 meV/K.", "Some phonons come out imaginary or next to zero from the interpolation, and the imaginary ones are left out.", "In a first supercell, of 80 atoms, a phonon branch came out imaginary or nearly so between the calculated wave vectors, so the run was repeated in one of 120 atoms, whose result this is.", "In the first supercell the gap's shifts at a fixed lattice, at 0 and 300 K, were −62 and −108 meV, with a slope of −0.246 meV/K, and may be far off.", "In VASP's runs for the vibrations, the gap between the wave vectors of the ground state's edges is 1.36 eV before any shift.", "The modes that slide, turn and bend the chains are therefore rough, and so is the slope, which they feed."]}, "run_times": {"this_property": ["Our DFT code, r²SCAN single point (10 atoms, 108 k-points): 15 s on 4 vCPUs (Intel Xeon).", "Our DFT code, r²SCAN DFPT permittivity and Born charges with their ground state (10 atoms, 108 k-points, further k-points of its own for the field's response): 37 s on 16 vCPUs (Intel Xeon).", "The learned potential PET-OMAD, relaxation, and quasi-harmonic phonons in supercells (10-atom unit cell): 73 s on 4 vCPUs (Intel Xeon)."]}}